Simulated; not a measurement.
{"reaction": "As(OMe)3 + H2O → As(OH)(OMe)2 + MeOH", "what": "Exchange of OMe in trimethoxyarsine with H2O, in the gas", "ligands": {"OMe": "methoxo", "OH": "hydroxo"}, "about": "Each species is calculated as one uncharged molecule in vacuum, in its lowest form found, whatever its form in a real solid, liquid or vapour. Molecules are chosen to fill series, and some have never been made.", "series": ["Exchange of OMe in M(OMe)3 with H2O, in the gas", "Exchange of X in AsX3 with H2O, in the gas"], "method": {"program": "The DFT code, in Gaussian basis sets, with all electrons and scalar relativity (X2C).", "structures": "Shapes, conformers and spins were searched with the learned potential OrbMol-v2. The lowest few of each spin were then relaxed in PBE0-D3(BJ), which also gave the harmonic vibrations. That used x2c-TZVPPall on C and H, and the energies' basis on other atoms.", "energies": "Single points on those structures, each with a search for lower electronic states, in x2c-TZVPPall (quadruple zeta from K on) with added diffuse functions, and with no counterpoise correction. Open shells are unrestricted, and so is a singlet where that lowers it. Each species has the spin that is lowest in ωB97M-V, which is the main method. ωB97M(2) is a double hybrid.", "CCSD(T)": "On restricted Hartree–Fock orbitals, in x2c-TZVPPall, plus MP2's change on going to x2c-QZVPPall with added diffuse functions. Hf to Hg instead have cc-pwCVTZ-PP and cc-pwCVQZ-PP, with core potentials. The valence is correlated, with any shells just under it, and the rest is frozen. It isn't extrapolated to a complete basis.", "thermal_terms": "An ideal gas at 1 bar, of rigid rotors with PBE0-D3(BJ)'s unscaled harmonic vibrations. The entropy of modes under about 100 cm⁻¹ is damped by Grimme's formula. Only one conformer counts, so entropies and free energies of floppy molecules are rough. All the methods share these terms, and the spin–orbit shift.", "charges_and_bond_orders": "Intrinsic charges and spin populations come from the DFT code's own form of intrinsic atomic orbitals, and bond orders are Wiberg–Mayer indices in similar orbitals.", "spin_orbit_coupling": "Only degenerate radicals' first-order lowering is counted, from their PBE0 orbitals, or for a free atom from the DFT code's built-in PBE atom."}, "check_against_measurements": "This reaction counts as unchecked, as the check had too few cases like it. On 30 measured exchange enthalpies (nearly all the mean, per ligand, of replacing all of a centre's halides, methyls or hydrides with HF or water), ωB97M-V is off by a mean of 5 kJ/mol (11%), and passes the marks that were set beforehand.", "check_of_the_search": "Of 139 random reactions that were searched again, with 2.5 times the effort and other random starts, 0 of 263 species and 2 of 32 saddles came out over 4 kJ/mol lower. The largest fall in a barrier was 41 kJ/mol (13%). The reaction enthalpies moved by a mean of 0.1 kJ/mol (0.04%). That leaves out 1 whose repeat hadn't ended.", "products_less_reactants": {"enthalpy_at_298_K_kJ_per_mol": {"ωB97M-V": -0.8, "PBE0-D3(BJ)": -1.0, "r²SCAN-D4": 0.0, "ωB97M(2)": 1.4, "CCSD(T)": 3.0}, "agreement": "The 5 values leave its sign open, as at least one is within 4 kJ/mol of zero. They span 4 kJ/mol.", "its_parts_kJ_per_mol": {"ωB97M-V electronic energy": -2.0, "spin–orbit shift": 0.0, "PBE0-D3(BJ) zero-point energy": 4.4, "heating to 298 K": -3.2}, "PBE0-D3(BJ)_entropy_at_298_K_J_per_mol_K": 13, "ωB97M-V_Gibbs_energy_at_1_bar_kJ_per_mol": {"298 K": -5, "500 K": -9, "700 K": -13}, "D3(BJ)_dispersion's_part_of_PBE0's_value_kJ_per_mol": 2.8}, "barrier": {"path": "One step, in the reactant's spin, in which one molecule of the co-reactant binds to the centre, and passes a hydrogen to the leaving ligand's donor atom. No other mechanism was searched, and one may be faster. Any complex of the two reactants isn't calculated here. Where a Lewis acid meets a base such as NH3 or H2O, the barrier from their complex can be higher by 100 kJ/mol or more.", "search": "It's the lowest found in 32 tries with the learned potential OrbMol-v2, refined in PBE0-D3(BJ). Only the potential's own saddle, which lies close by, was followed downhill to both sides.", "check_against_measurements": "This kind of step is unchecked, as the check had no such case. A check on 9 measured activation energies (of β-hydride elimination from alkyls of B, Al and Ga, and of the decay of SiH4, Si2H6 and GeH4) missed its marks, as only 5 gave a saddle in PBE0. With ωB97M-V added for such saddles, 9 of the same cases give one, and ωB97M-V is off by a mean of 10 kJ/mol (6.3%), and most on Si2H6, whose saddle lies under its products. Its changes between like molecules are 83% off, and too few are clear for a verdict.", "from_the_separate_reactants_to_the_saddle_without_tunnelling": {"enthalpy_at_298_K_kJ_per_mol": {"ωB97M-V": 96.6, "PBE0-D3(BJ)": 91.8, "r²SCAN-D4": 82.8, "ωB97M(2)": 100.2, "CCSD(T)": 104.3}, "agreement": "The 5 values agree on its sign. They span 22 kJ/mol, or 22% of ωB97M-V's.", "its_parts_kJ_per_mol": {"ωB97M-V electronic energy": 95.0, "spin–orbit shift": 0.0, "PBE0-D3(BJ) zero-point energy": 7.6, "heating to 298 K": -6.0}, "PBE0-D3(BJ)_entropy_at_298_K_J_per_mol_K": -163, "ωB97M-V_Gibbs_energy_at_1_bar_kJ_per_mol": {"298 K": 145, "500 K": 178, "700 K": 210}, "D3(BJ)_dispersion's_part_of_PBE0's_value_kJ_per_mol": -8.3}, "saddle_in_PBE0-D3(BJ)": {"imaginary_wavenumber_cm⁻¹": 124, "breaking": [{"bond": "O–H", "length_Å": 1.561, "order": 0.18}, {"bond": "As–O", "length_Å": 2.138, "order": 0.36}], "forming": [{"bond": "O–H", "length_Å": 1.008, "order": 0.64}, {"bond": "As–O", "length_Å": 2.065, "order": 0.48}], "moving_hydrogen's_intrinsic_charge_e": 0.4, "centre's_intrinsic_charge_e": 1.24, "atoms_Å": "As 0.000 0.000 0.000; C -2.543 0.690 0.679; O -1.734 0.387 -0.428; H -2.578 1.769 0.869; H -2.196 0.202 1.603; H -3.557 0.340 0.478; C 1.472 -0.667 -2.260; O 0.244 -0.214 -1.720; H 1.916 -1.473 -1.671; H 2.199 0.142 -2.328; H 1.243 -1.043 -3.258; C -0.216 2.907 -0.976; O 0.182 2.125 0.146; H 0.429 2.714 -1.834; H -0.175 3.962 -0.703; H -1.235 2.621 -1.230; O 1.972 0.593 0.162; H 1.171 1.932 0.183; H 2.314 0.275 0.999"}}, "rates": {"method": "Transition-state theory for this one path, with no tunnelling or recrossing, for a free precursor molecule in 100 Pa of the co-reactant. It's capped where the step or its reverse would outrun the collisions of hard spheres 5 Å across. Where the two bind by over about 90 kJ/mol, most of the precursor can be held as their complex, and reacts more slowly than this. It's the forward rate alone, in the high-pressure limit, so a small molecule at a reactor's pressure can be far slower, and a surface far faster. The rates aren't checked against measurements, and an error of 10 kJ/mol changes one 8-fold at 300 °C. The methods share their entropies, whose error can be tenfold too, and isn't in the spread.", "200 °C": {"log10_of_the_rate_per_s": {"ωB97M-V": -9.2, "PBE0-D3(BJ)": -8.6, "r²SCAN-D4": -7.6, "ωB97M(2)": -9.6, "CCSD(T)": -10.0}, "spread_across_methods_in_powers_of_ten": 2.4, "in_ωB97M-V": {"set_by": "the saddle", "ΔH_kJ_per_mol": 96, "log10_of_the_prefactor_of_exp(−ΔH/RT)_per_s": 1.5}}, "300 °C": {"log10_of_the_rate_per_s": {"ωB97M-V": -7.2, "PBE0-D3(BJ)": -6.8, "r²SCAN-D4": -5.9, "ωB97M(2)": -7.5, "CCSD(T)": -7.9}, "spread_across_methods_in_powers_of_ten": 2.0, "in_ωB97M-V": {"set_by": "the saddle", "ΔH_kJ_per_mol": 97, "log10_of_the_prefactor_of_exp(−ΔH/RT)_per_s": 1.6}}, "400 °C": {"log10_of_the_rate_per_s": {"ωB97M-V": -5.8, "PBE0-D3(BJ)": -5.4, "r²SCAN-D4": -4.7, "ωB97M(2)": -6.1, "CCSD(T)": -6.4}, "spread_across_methods_in_powers_of_ten": 1.7, "in_ωB97M-V": {"set_by": "the saddle", "ΔH_kJ_per_mol": 97, "log10_of_the_prefactor_of_exp(−ΔH/RT)_per_s": 1.7}}}, "species": [{"species": "As(OMe)3", "name": "trimethoxyarsine", "formula": "C3H9AsO3", "spin": "singlet", "starts_relaxed": {"by the learned potential": 32, "by DFT, until clearly higher": 3}, "in_PBE0-D3(BJ)": {"bonds_to_the_centre": [{"ligand": "OMe", "count": 1, "distances_Å": {"As–O": 1.771}, "bond_order": 0.81, "relaxed_force_constant_N_per_m": 361, "ligand's_intrinsic_charge_e": -0.42}, {"ligand": "OMe", "count": 1, "distances_Å": {"As–O": 1.79}, "bond_order": 0.78, "relaxed_force_constant_N_per_m": 328, "ligand's_intrinsic_charge_e": -0.43}, {"ligand": "OMe", "count": 1, "distances_Å": {"As–O": 1.757}, "bond_order": 0.86, "relaxed_force_constant_N_per_m": 369, "ligand's_intrinsic_charge_e": -0.4}], "angles_degrees": {"O–As–O": [94, 96, 101]}, "centre's_charge_e": {"intrinsic": 1.25, "Bader": 1.81}, "dipole_moment_D": 1.46, "highest_filled_level_eV": -7.52, "orbital_gap_eV": 7.32, "zero_point_energy_kJ_per_mol": 331.8, "entropy_at_298_K_J_per_mol_K": 431, "strongest_harmonic_infrared_bands_[cm⁻¹,km/mol]": [[603, 129], [624, 110], [1074, 237], [1089, 273], [3007, 138]], "atoms_Å": "As 0.000 0.000 0.000; C -2.627 -0.597 -0.396; O -1.707 0.448 -0.148; H -3.627 -0.195 -0.232; H -2.484 -1.445 0.284; H -2.549 -0.955 -1.425; C 1.376 -1.073 -2.099; O 0.147 -0.493 -1.715; H 1.810 -1.696 -1.307; H 2.108 -0.306 -2.371; H 1.194 -1.708 -2.967; C 0.159 2.559 -1.026; O 0.636 1.637 -0.057; H 0.124 2.108 -2.021; H 0.855 3.398 -1.035; H -0.838 2.916 -0.765"}}, {"species": "H2O", "name": "water", "formula": "H2O", "smiles": "O", "spin": "singlet"}, {"species": "As(OH)(OMe)2", "name": "hydroxydimethoxyarsine", "formula": "C2H7AsO3", "spin": "singlet", "starts_relaxed": {"by the learned potential": 32, "by DFT, until clearly higher": 3}, "in_PBE0-D3(BJ)": {"bonds_to_the_centre": [{"ligand": "OH", "count": 1, "distances_Å": {"As–O": 1.767}, "bond_order": 0.85, "relaxed_force_constant_N_per_m": 371, "ligand's_intrinsic_charge_e": -0.42}, {"ligand": "OMe", "count": 1, "distances_Å": {"As–O": 1.792}, "bond_order": 0.78, "relaxed_force_constant_N_per_m": 329, "ligand's_intrinsic_charge_e": -0.43}, {"ligand": "OMe", "count": 1, "distances_Å": {"As–O": 1.772}, "bond_order": 0.82, "relaxed_force_constant_N_per_m": 338, "ligand's_intrinsic_charge_e": -0.42}], "angles_degrees": {"O–As–O": [92, 99, 102]}, "centre's_charge_e": {"intrinsic": 1.26, "Bader": 1.82}, "dipole_moment_D": 1.97, "highest_filled_level_eV": -7.87, "orbital_gap_eV": 7.54, "zero_point_energy_kJ_per_mol": 257.7, "entropy_at_298_K_J_per_mol_K": 394, "strongest_harmonic_infrared_bands_[cm⁻¹,km/mol]": [[595, 140], [697, 98], [972, 114], [1083, 196], [1105, 139]], "atoms_Å": "As 0.000 0.000 0.000; O 1.497 -0.786 -0.511; H 1.370 -1.741 -0.515; C -2.029 -1.543 1.003; O -0.679 -1.552 0.585; H -2.235 -2.507 1.469; H -2.711 -1.405 0.159; H -2.226 -0.757 1.741; C -0.900 -0.914 -2.461; O -0.889 0.147 -1.526; H -1.227 -1.852 -2.004; H -1.601 -0.644 -3.251; H 0.090 -1.061 -2.901"}}, {"species": "MeOH", "name": "methanol", "formula": "CH4O", "smiles": "CO", "spin": "singlet"}], "run_times": ["search over shapes, conformers and spins, with the learned potential OrbMol-v2, 4 runs (3 to 16 atoms): 13 to 85 s each on 4 vCPUs (AMD EPYC).", "PBE0-D3(BJ) relaxations and vibrations, in the DFT code (16 atoms): 210 s on 8 vCPUs (AMD EPYC).", "single points in four functionals, with PBE0's charges and bond orders, in the DFT code, 2 runs (16 to 19 atoms): 111 to 129 s each on 8 vCPUs (AMD EPYC).", "PBE0-D3(BJ) relaxations and vibrations, in the DFT code, 3 runs (3 to 13 atoms): 7 to 247 s each on 4 vCPUs (AMD EPYC).", "single points in four functionals, with PBE0's charges and bond orders, in the DFT code, 3 runs (3 to 13 atoms): 13 to 116 s each on 4 vCPUs (AMD EPYC).", "CCSD(T) in a triple-zeta basis, and MP2 in a quadruple-zeta one, in the DFT code, 3 runs (13 to 19 atoms): 88 to 577 s each on 16 vCPUs (AMD EPYC).", "CCSD(T) in a triple-zeta basis, and MP2 in a quadruple-zeta one, in the DFT code, 2 runs (3 to 6 atoms): 3 to 5 s each on 4 vCPUs (AMD EPYC).", "search for the saddle point, with the learned potential OrbMol-v2 (19 atoms): 813 s on 4 vCPUs (AMD EPYC).", "PBE0-D3(BJ) saddle search and vibrations, in the DFT code (19 atoms): 243 s on 8 vCPUs (AMD EPYC)."]}